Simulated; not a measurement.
{"formula": "Bi3O4Cl", "space_group": "C2/c", "property": "relaxed structure and ground state", "method": {"name": "rev-vdW-DF2", "program": "VASP 6.6.1", "in_general": "The crystal is relaxed with density functional theory in VASP, a plane-wave PAW code, using rev-vdW-DF2, a nonlocal van der Waals functional, with spin. DFT starts from a learned potential's guess (PET-MAD or PET-OMat) where that lies near the starting structure, and from the starting structure too where the guess goes far. A few collinear magnetic orders are tried wherever a moment survives, and the relaxation keeps the starting symmetry unless such an order lowers it. All this is at 0 K, for perfectly ordered crystals, without zero-point energy, spin–orbit coupling or a Hubbard U. VASP gives the energies, forces and stresses, and our own optimiser moves the atoms and the cell, with the stress corrected for the finite cutoff.", "caveats": ["Spin–orbit coupling, which is left out, may narrow this gap. In our tests on 266 insulators with bismuth, pooled over methods from PBE and r²SCAN to hybrids and G₀W₀, it took 0.45 eV off the gap in the median, and up to 1.7."]}, "values": {"volume_Å3_per_atom": 18.82, "density_g_per_cm3": 8.01, "formation_energy_eV_per_atom": -1.355, "band_gap_eV": 2.29, "least_direct_gap_eV": 2.4, "magnetic_order": "none"}, "structure": {"cell": {"a": 19.323, "b": 5.703, "c": 5.713, "beta": 106.96}, "sites": [["Bi", "4e", 0, 0.7152, 0.25], ["Bi", "8f", 0.1459, 0.2121, 0.4343], ["O", "8f", 0.0684, 0.4426, 0.5018], ["O", "8f", 0.0902, 0.0354, 0.1021], ["Cl", "4c", 0.25, 0.25, 0]], "relaxed_in": "rev-vdW-DF2", "starting_structure": "a measured one from the Crystallography Open Database", "before_relaxation": {"space_group": "C2/c", "cell": {"a": 19.281, "b": 5.648, "c": 5.695, "beta": 105.65}, "sites": [["Bi", "4e", 0, 0.7075, 0.25], ["Bi", "8f", 0.1466, 0.2078, 0.4332], ["O", "8f", 0.0651, 0.4337, 0.4794], ["O", "8f", 0.0931, 0.0381, 0.1074], ["Cl", "4c", 0.25, 0.25, 0]]}}, "measured": ["Measured at an unlisted temperature: a = 19.281 Å, b = 5.648 Å, c = 5.695 Å and β = 105.65° (Zeitschrift für Kristallographie - New Crystal Structures 213, 695, 1998; COD 8101670). The relaxed volume is 0.8% larger. In the measured cell, the relaxed fractional coordinates put every atom within 0.14 Å of its measured place."], "notes_on_the_results": {"notes": ["Relaxed Bi₃O₄Cl: space group C2/c, 16 atoms in the primitive cell, 18.82 Å³ per atom, 8.01 g/cm³", "Neighbours: Bi1 has 8 O at 2.26 to 2.82 Å. Bi2 has 3 O (1 at 2.11, 1 at 2.14 and 1 at 2.16 Å) and 4 Cl (1 at 3.27, 1 at 3.28 and 2 at 3.63 Å) [distorted BiO₃ trigonal pyramid; 1 more O at 3.17 Å]. O1 has 3 Bi (1 at 2.11, 1 at 2.26 and 1 at 2.38 Å). O2 has 4 Bi (2 at 2.14 to 2.16 and 2 at 2.66 to 2.82 Å, the nearest two 121° apart). Cl has 8 Bi (2 at 3.27, 2 at 3.28 and 4 at 3.63 Å). The shortest Bi–Bi distance is 3.74 Å.", "Formation energy: −1.355 eV per atom, from rhombohedral Bi (space group R-3m), O₂ molecules and Cl₂ molecules.", "Magnetism: no moments survive from a start with parallel spins.", "Band gap (rev-vdW-DF2): 2.29 eV, indirect, from the zone-boundary point k = (0.5, 0.5, 0) to the zone-boundary point k = (1, 0, 0). The least direct gap is 2.40 eV, at the zone-boundary point k = (1, 0, 0). Spin–orbit coupling, which is left out, may narrow this gap. In our tests on 266 insulators with bismuth, pooled over methods from PBE and r²SCAN to hybrids and G₀W₀, it took 0.45 eV off the gap in the median, and up to 1.7. Here k is in the reciprocal axes of the conventional cell."]}, "run_times": {"this_calculation": ["VASP, rev-vdW-DF2 single point (16 atoms, 20 k-points, spin-polarised, light settings): 97 s on 32 vCPUs (Intel Xeon).", "The learned potential PET-OMat, finite-difference Hessian to precondition DFT's relaxation, 2 runs (16 atoms): 7 to 11 s each on 4 vCPUs.", "VASP, rev-vdW-DF2 relaxation, 2 runs (16 atoms): 4.1 min (64 k-points, 3 steps) and 4.3 min (20 k-points, 6 steps) on 32 vCPUs.", "VASP, rev-vdW-DF2 single point with band energies (16 atoms, 32 k-points, bands at 112 k-points): 5.0 min on 32 vCPUs (Intel Xeon).", "Together these used 8.0 vCPU-hours."]}}